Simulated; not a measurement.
{"formula": "BaSnVF6", "space_group": "P1", "property": "orbital make-up of the electronic states", "method": {"name": "r²SCAN+U (U = 1 eV on V), with Löwdin's projections of the states", "program": "our DFT code", "known_error": "In our tests on eleven compounds of Cr to Ni, VASP's U, which acts on other orbitals than our DFT code's, gave the d states 1 to 9 points more of the valence edge, in one made the lowest empty state another band's, and moved the d states' centre up by up to 0.4 eV and the anion's p down by up to 0.6 in the five where those were compared, while another choice of orbitals often changes a share by 10 to 60% of itself."}, "notes": ["Our DFT code projects the states on free atoms' orbitals, made orthogonal by Löwdin's method, and our own script averages over energy, so counts and shares are approximate.", "A shell's centre is the mean energy of the middle 80% of its filled states, over all its element's atoms, and its marks are the means around their 10% and 90% points. Its count includes its share of the bonds, so a formally empty shell has one too.", "What a shell has below the lowest energy that is counted, as in the 2s bands of N, O and F, is left out, so its count can be short.", "Energies are from the valence-band top, and states are counted down to −12 eV, or −17 for Ba 5p and Sn 5s. A shell may have gaps between its marks, so its centre is a mean and needn't be a level. Weight in a distant band can pull a mark far out, and the centre too.", "The U lowers the filled states of the shell that it acts on and raises the empty ones, so these figures depend on its size.", "The shares of the highest filled and the lowest empty state are means over any states that are degenerate with them. Those within 0.3 eV can differ, since a flatter band nearby can outweigh that state.", "The rest of the states lies in shells that aren't named, such as most elements' outer s, or in no orbital, as between the atoms. Most metals' empty p shells aren't projected on, so their neighbours' counts and shares take in part of that weight.", "The empty d shell of Ba is projected on for the shares, and not for the counts.", "The d shell of Ba is wide enough to take in part of the neighbours' states, so its weight in the filled states can be too high.", "These states are calculated without spin–orbit coupling, which would split Ba 5p and Sn 5p.", "The remaining notes are on the crystal's structure and ground state.", "In our tests on five chlorides and bromides, the gap in r²SCAN with a U was up to 1.5 eV too narrow. We have tested no fluoride, whose gap may be several eV too narrow.", "r²SCAN+U can choose the wrong magnetic order, or give one to a crystal that really has none."], "caution": "The crystal's structure or ground state is in some doubt; see the notes after the results.", "values": {"filled_shells": {"Ba 5p": {"electrons_per_atom": 5.9, "centre_eV": -13.46, "lower_mark_eV": -13.6, "upper_mark_eV": -12.6}, "Sn 5s": {"electrons_per_atom": 1.7, "centre_eV": -5.69, "lower_mark_eV": -9.4, "upper_mark_eV": -2.9}, "Sn 5p": {"electrons_per_atom": 0.8, "centre_eV": -6.09, "lower_mark_eV": -7.7, "upper_mark_eV": -2.9}, "V 3d": {"electrons_per_atom": 3.4, "centre_eV": -0.84, "lower_mark_eV": -6.5, "upper_mark_eV": 0.0}, "F 2p": {"electrons_per_atom": 5.7, "centre_eV": -6.14, "lower_mark_eV": -7.6, "upper_mark_eV": -5.0}}, "shares_within_0.3_eV_of_the_valence_band_top_percent": {"V 3d": 90, "F 2p": 8, "the rest": 1}, "shares_within_0.3_eV_of_the_conduction_band_bottom_percent": {"Sn 5p": 62, "Ba 5d": 12, "F 2p": 8, "Sn 5s": 2, "V 3d": 2, "the rest": 14}, "shares_of_the_highest_filled_state_percent": {"V 3d": 90, "F 2p": 9}, "shares_of_the_lowest_empty_state_percent": {"Sn 5p": 61, "F 2p": 8, "Ba 5d": 7, "Sn 5s": 2, "V 3d": 1, "the rest": 20}, "other_spins_edge_below_the_valence_band_top_eV": 2.69, "other_spins_edge_above_the_conduction_band_bottom_eV": 0.02, "top_and_bottom_have_opposite_spins": false}, "structure": {"cell": {"a": 4.903, "b": 5.563, "c": 5.716, "alpha": 62.81, "beta": 86.71, "gamma": 82.53}, "sites": [["Ba", "1a", 0, 0, 0], ["Sn", "1a", 0.435, 0.3282, 0.3649], ["V", "1a", 0.7036, 0.6848, 0.6215], ["F", "1a", 0.0441, 0.4968, 0.5061], ["F", "1a", 0.3715, 0.9191, 0.689], ["F", "1a", 0.5175, 0.803, 0.2584], ["F", "1a", 0.5447, 0.3201, 0.7278], ["F", "1a", 0.8524, 0.0563, 0.4639], ["F", "1a", 0.892, 0.5441, 0.9751]], "relaxed_in": "r²SCAN+U (U = 1 eV on V)", "starting_structure": "a calculated one from the Alexandria database"}, "ground_state": {"method": "r²SCAN+U", "program": "our DFT code", "energy_above_hull_meV_per_atom": 107, "magnetic_order": "ferromagnetic", "kind_of_order_is_decided_in_this_method": false}, "notes_on_the_results": {"notes": ["The highest energy at which Ba 5p holds most of the states is −13.29 eV, and the next band begins 3.70 eV above that.", "The remaining notes are on the crystal's structure and ground state.", "The magnetic order is undecided, since the lowest states are too close to rank with confidence."]}, "run_times": {"this_property": ["Our DFT code, r²SCAN+U single point with density of states, 2 runs (9 atoms, 5×5×5 k-mesh, 1,452-point k-mesh for the density of states, spin-polarised): 89 to 94 s each on 16 vCPUs (AMD EPYC).", "Of these, the runs added for the analysis of the shells (methods run: r²SCAN+U) used 24 vCPU-minutes.", "Of these, the runs added for the analysis of the band edges (methods run: r²SCAN+U) used 25 vCPU-minutes.", "A calculation may also rest on runs that weren't added for it."]}}